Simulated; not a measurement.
{"formula": "PtSn2", "space_group": "Fm-3m", "property": "surface energy and work function", "of": {"face": "(1 1 1)", "termination": "Sn, with Pt at 0.93 Å beneath it as cut"}, "method": {"name": "r²SCAN on a slab", "program": "dft", "known_error": "In our r²SCAN tests, work functions were 0.2 eV too low on average and up to 0.7 (37 faces of 16 crystals), and five elements' mean surface energies within 21% of measurement; compounds' are untested."}, "notes": ["The surface stress is rough: in our test on one face of a metal, it went from 0.8 to 1.9 N/m with the mesh and the thickness.", "The cut breaks 16.5 Sn–Sn (3.24 Å) and 11.0 Pt–Sn (2.81 Å) bonds per nm², for the two new faces together.", "The slab is bare and stoichiometric. A learned potential (PET-OMat) chose its cut and starting positions, from which r²SCAN relaxed it. A reconstruction may have been missed, and no other thickness was tried.", "The values leave out spin–orbit coupling."], "values": {"surface_energy_J_per_m2": 0.56, "work_function_eV": 4.27, "tensile_surface_stress_averaged_over_directions_N_per_m": 2.0, "outer_atoms_move_out_from_slab_middle_A": {"Sn": 0.0}}, "structure": {"cell": {"a": 6.48}, "sites": [["Pt", "4a", 0, 0, 0], ["Sn", "8c", 0.25, 0.25, 0.25]], "relaxed_in": "r²SCAN", "starting_structure": "a measured one from the Crystallography Open Database", "slab": {"atoms": 12, "thickness_A": 15.0, "surface_cell": {"a": 4.58, "b": 4.58, "gamma": 120.0}}}, "ground_state": {"method": "r²SCAN", "program": "dft", "energy_above_hull_meV_per_atom": 0, "magnetic_order": "none"}, "run_times": {"this_property": ["The learned potential PET-OMat, first guess at the structure, which DFT may not use (3 atoms): 8 s on 4 vCPUs (AMD EPYC).", "The learned potential PET-OMat, screening and relaxations of candidate slabs, 3 runs (at most 112 atoms): from 25 s (1 face) to 68 s (8 faces) on 16 vCPUs (Intel Xeon), summing to 2.0 min.", "r²SCAN relaxation in a fixed cell, 5 runs (cell with vacuum): from 26 s (12 atoms, 64 k-points, 4 steps) to 10 min (42 atoms, 24 k-points, 5 steps) on 16 vCPUs (AMD EPYC), summing to 21 min.", "r²SCAN single point, 6 runs: from 38 s (12 atoms, 144 k-points, cell with vacuum) to 99 s (15 atoms, 144 k-points, cell with vacuum) on 4 vCPUs (Intel Xeon), summing to 6.7 min.", "r²SCAN single point, 4 runs: from 58 s (21 atoms, 108 k-points, cell with vacuum) to 3.5 min (42 atoms, 60 k-points, cell with vacuum) on 16 vCPUs (AMD EPYC), summing to 7.2 min.", "Together these used 8.6 vCPU-hours.", "These runs were for 5 cuts of its faces together."]}}